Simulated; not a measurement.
{"formula": "Y2Ni2Ir2P3", "space_group": "I-4m2", "property": "Bader charges", "method": {"name": "r²SCAN, with Bader's analysis of the density", "program": "our DFT code", "known_error": "In our tests on over 100 crystals, our DFT code's and VASP's mean charges of an element differed by 0.01 e in the median, and by about 0.3 e at most, in perchlorates, where our DFT code's match a calculation with all the electrons."}, "notes": ["Sites are numbered by element in the order of the structure's list, and are given only where an element's atoms differ by 0.05 e or more.", "A Bader charge is not an oxidation state: in a salt it's usually smaller, and in an alloy it also counts how the atoms share the space.", "Our own script averages the atoms' charges, and gives any maximum of the density on a bond between two like atoms of a non-metal or metalloid to those atoms.", "Electrons between the atoms, as in an electride, count as an atom's unless the density has a maximum there.", "The values leave out spin–orbit coupling."], "values": {"mean_charges_e": {"Y": 1.79, "Ni": -0.23, "Ir": -0.52, "P": -0.69}, "charges_of_unlike_sites_e": {"P1": -1.02, "P2": -0.53}, "mean_basin_volumes_Å3": {"Y": 14.0, "Ni": 15.3, "Ir": 17.4, "P": 16.2}}, "structure": {"cell": {"a": 3.956, "c": 18.133}, "sites": [["Y", "4e", 0, 0, 0.1302], ["Ni", "4e", 0, 0, 0.3015], ["Ir", "4f", 0, 0.5, 0.4993], ["P", "2c", 0, 0.5, 0.25], ["P", "4e", 0, 0, 0.4204]], "relaxed_in": "r²SCAN", "starting_structure": "a calculated one, made by putting other elements into a structure from the Materials Project or the Crystallography Open Database and relaxing it with the learned potential PET-OMat"}, "ground_state": {"method": "r²SCAN", "program": "our DFT code", "energy_above_hull_meV_per_atom": 0, "magnetic_order": "none"}, "run_times": {"this_property": ["Our DFT code, r²SCAN single point with Bader charges (9 atoms, 675 k-points): 33 s on 4 vCPUs (AMD EPYC)."]}}